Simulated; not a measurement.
{"formula": "Sr6N2Te3", "space_group": "I4/mmm", "property": "Bader charges", "method": {"name": "r²SCAN+rVV10, with Bader's analysis of the density", "program": "our DFT code", "known_error": "In our tests on over 100 crystals, our DFT code's and VASP's mean charges of an element differed by 0.01 e in the median, and by about 0.3 e at most, in perchlorates, where our DFT code's match a calculation with all the electrons."}, "notes": ["A Bader charge is not an oxidation state: in a salt it's usually smaller, and in an alloy it also counts how the atoms share the space.", "Our own script averages the atoms' charges, and gives any maximum of the density on a bond between two like atoms of a non-metal or metalloid to those atoms.", "The values leave out spin–orbit coupling.", "The remaining notes are on the crystal's structure and ground state.", "Without spin–orbit coupling, a narrow gap in r²SCAN+rVV10 of a compound of Sb, Te, Hg or Tl can be too wide as well as too narrow."], "caution": "The crystal's structure or ground state is in some doubt; see the notes after the results.", "values": {"mean_charges_e": {"Sr": 1.42, "N": -1.98, "Te": -1.52}, "mean_basin_volumes_Å3": {"Sr": 20.5, "N": 23.6, "Te": 55.2}}, "structure": {"cell": {"a": 5.017, "c": 26.652}, "sites": [["Sr", "4e", 0, 0, 0.3079], ["Sr", "8g", 0, 0.5, 0.0852], ["N", "4e", 0, 0, 0.3957], ["Te", "2a", 0, 0, 0], ["Te", "4e", 0, 0, 0.179]], "relaxed_in": "r²SCAN+rVV10", "starting_structure": "a calculated one from the Alexandria database"}, "ground_state": {"method": "r²SCAN+rVV10", "program": "our DFT code", "energy_above_hull_meV_per_atom": 70, "magnetic_order": "none"}, "notes_on_the_results": {"notes": ["The remaining notes are on the crystal's structure and ground state.", "The crystal lies 70 meV per atom above another structure of this formula, one built by analogy with a form of Ca₆N₂Te₃, in space group R-3c."]}, "run_times": {"this_property": ["Our DFT code, r²SCAN+rVV10 single point with Bader charges (11 atoms, 128 k-points): 28 s on 4 vCPUs (AMD EPYC)."]}}